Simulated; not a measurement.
{"material": "amorphous Si₅₇Mg₄₃ oxynitride with 40% N", "family": "silicate glasses and oxynitrides", "design": {"base": "Si", "second": "Mg", "second_percent": 43, "third": null, "third_percent": 0, "fourth": null, "fourth_percent": 0, "nitrogen": 40}, "nominal_atomic_percent": {"Mg": 18.63, "N": 22.67, "O": 34.01, "Si": 24.69}, "method": "One cell of this glass, which learned potentials quenched from the melt and DFT then relaxed. One cell's values scatter about the glass's. Springs kept the hot anions from pairing. So fast a quench leaves more disorder than a real glass has, and the composition may really crystallise or unmix. VASP then calculated the cells in r²SCAN+rVV10 at one k-point, without spin. A cell counts as relaxed if no force is over 0.15 eV/Å. A learned potential proposes how the ions follow a strain or a field, and directions in which it slides are pinned. That can leave one cell's modulus a fifth too high. The moduli are Voigt's averages, an upper bound. Neighbours are counted within 1.32 times the cation's usual distance to its three nearest anions, and their means are over the cations. The mean bond length averages each kind of bond's median. The formation energy is from the elements' crystals and molecules, whose runs had their own cutoff and k-meshes, with no correction. The electrons' responses are plain r²SCAN's. The spectrum is of independent electrons on a finer mesh, with the empty bands raised by HSE06's shift. Tauc's line is fitted where α is 30,000 to 200,000 per cm, and no gap is given where it ends well below the cells' lowest transitions. The index is at 633 nm, from ε∞ in a finite field, with that spectrum's dispersion.", "check_against_measurements": {"summary": "Against measurements on dense films and bulk glasses of oxides and oxynitrides, this method's mean error, and its root-mean-square error in a change, were: density 1% low and 5% (45 cases); Young's modulus 18% low and 21% (29 cases); index 1% high and 3% (34 cases); dielectric constant κ 3% low and 37% (76 cases); Tauc gap 13% low and 23% (31 cases, and 1 with no value). Over amorphous materials of all sorts, they were 1% high and 2% for 50 bond lengths, and 1% high and 13% for 53 coordination numbers. No formation energy or thermal conductivity was compared.", "properties": {"density": {"bar": "met", "least_change_taken_as_resolved": "12%"}, "Young's modulus": {"bar": "missed, with an error in a change of 21% (23% among films), against a bar of 11% and 64% for predicting no change", "least_change_taken_as_resolved": "26%"}, "refractive index": {"bar": "missed, with an error in a change of 4.1% among films, against a bar of 3.5% and 19% for predicting no change", "least_change_taken_as_resolved": "7%"}, "dielectric constant κ": {"bar": "missed, with an error in a change of 37% (45% among films), against a bar of 15% and 90% for predicting no change", "least_change_taken_as_resolved": "45%"}, "Tauc gap": {"bar": "missed, with an error in a change of 23%, against a bar of 9% and 39% for predicting no change", "least_change_taken_as_resolved": "26%"}, "mean bond length": {"bar": "missed, with an error in a change of 2.7% among films, against a bar of 2% and 22% for predicting no change", "least_change_taken_as_resolved": "4%"}, "mean coordination number": {"bar": "missed, with an error in a change of 13% (15% among films), against a bar of 10% and 69% for predicting no change", "least_change_taken_as_resolved": "17%"}}}, "atoms_in_the_cell": {"Mg": 18, "N": 22, "O": 33, "Si": 24}, "density_g_per_cm3": 2.746, "youngs_modulus_gpa": 130.593, "mean_coordination": 4.262, "mean_bond_length_angstrom": 1.865, "formation_energy_ev_per_atom": -2.194, "static_dielectric_constant": 7.341, "refractive_index": 1.729, "tauc_gap_ev": 4.968, "bulk_modulus_gpa": 97.766, "shear_modulus_gpa": 51.118, "electronic_dielectric_constant": 2.928, "hse06_gap_between_levels_at_gamma_ev": 4.051, "failures": [], "structure_from_the_learned_potential": {"cubic_cell_side_angstrom": 10.586, "positions_angstrom": {"Mg": [[6.332, 9.547, 4.655], [8.437, 9.818, 1.603], [7.737, 4.11, 6.981], [4.535, 3.632, 1.086], [1.875, 5.838, 10.349], [4.49, 6.516, 8.509], [7.04, 5.515, 9.51], [0.393, 10.523, 2.771], [0.083, 3.714, 8.727], [8.12, 1.203, 8.287], [5.92, 1.674, 5.893], [2.883, 2.073, 3.284], [3.1, 2.446, 6.543], [3.476, 9.397, 6.868], [10.495, 1.357, 0.359], [9.671, 6.505, 8.616], [2.625, 2.753, 9.328], [3.137, 9.237, 3.709]], "N": [[2.643, 3.886, 0.44], [2.099, 0.381, 7.058], [7.291, 9.837, 8.352], [7.128, 8.535, 2.899], [7.584, 3.458, 1.36], [9.849, 0.005, 7.702], [8.008, 5.705, 2.68], [5.909, 5.531, 0.631], [8.547, 1.981, 10.159], [0.26, 10.117, 4.98], [6.775, 2.463, 7.555], [9.973, 4.352, 4.456], [0.845, 5.684, 8.531], [9.365, 8.221, 9.619], [9.261, 8.302, 6.891], [10.537, 3.577, 0.678], [8.509, 6.756, 4.811], [10.309, 10.057, 0.863], [6.565, 1.07, 4.025], [1.778, 5.519, 5.414], [4.848, 9.896, 2.89], [7.08, 4.334, 5.062]], "O": [[0.941, 1.637, 9.206], [5.7, 8.288, 0.54], [2.687, 0.549, 4.459], [1.755, 3.878, 3.086], [9.081, 0.622, 2.887], [5.566, 4.73, 8.488], [1.426, 1.708, 1.899], [3.289, 8.045, 5.315], [5.309, 10.286, 6.365], [4.515, 7.273, 2.333], [6.667, 0.73, 1.306], [6.633, 8.121, 6.228], [3.667, 6.684, 10.267], [4.525, 1.977, 2.25], [5.505, 4.371, 2.91], [4.587, 5.697, 4.959], [9.689, 3.475, 7.047], [7.933, 6.115, 7.526], [3.206, 6.16, 7.183], [5.746, 2.615, 10.195], [8.886, 2.018, 5.15], [1.534, 8.834, 2.791], [8.241, 10.182, 5.283], [2.0, 3.669, 7.548], [8.782, 4.735, 9.669], [4.798, 8.407, 8.034], [9.613, 7.98, 2.558], [0.851, 7.507, 0.607], [0.886, 6.22, 2.913], [4.144, 2.387, 8.204], [4.531, 3.06, 5.177], [1.239, 9.493, 9.233], [0.957, 2.224, 5.399]], "Si": [[5.45, 4.333, 4.585], [0.93, 5.017, 4.0], [5.596, 0.828, 2.647], [1.424, 0.569, 5.501], [3.272, 6.44, 5.528], [5.593, 8.576, 2.176], [4.855, 6.855, 0.749], [8.226, 0.902, 4.193], [6.068, 9.221, 7.417], [0.913, 0.238, 8.304], [8.048, 7.263, 6.334], [1.412, 3.325, 1.462], [9.658, 9.782, 6.081], [8.378, 5.1, 4.287], [7.09, 2.07, 0.448], [6.78, 4.856, 1.917], [5.58, 3.051, 8.537], [1.765, 5.256, 7.222], [0.611, 7.667, 2.25], [0.145, 8.885, 10.381], [8.941, 3.578, 0.266], [10.082, 3.006, 5.546], [8.248, 7.328, 3.203], [8.845, 9.186, 8.361]]}}, "structure_relaxed_by_dft": {"cubic_cell_side_angstrom": 10.561, "positions_angstrom": {"Mg": [[6.318, 9.53, 4.653], [8.432, 9.784, 1.595], [7.727, 4.101, 6.957], [4.53, 3.625, 1.074], [1.853, 5.815, 10.331], [4.463, 6.506, 8.504], [7.008, 5.505, 9.461], [0.407, 10.512, 2.757], [0.1, 3.696, 8.708], [8.117, 1.21, 8.258], [5.9, 1.673, 5.873], [2.891, 2.093, 3.299], [3.089, 2.447, 6.523], [3.466, 9.377, 6.869], [10.467, 1.362, 0.369], [9.623, 6.466, 8.627], [2.629, 2.721, 9.308], [3.126, 9.224, 3.717]], "N": [[2.638, 3.875, 0.431], [2.096, 0.382, 7.046], [7.279, 9.826, 8.329], [7.105, 8.517, 2.895], [7.556, 3.436, 1.365], [9.83, 0.01, 7.68], [8.005, 5.695, 2.651], [5.893, 5.524, 0.622], [8.537, 1.976, 10.136], [0.267, 10.092, 4.96], [6.766, 2.46, 7.527], [9.954, 4.332, 4.436], [0.832, 5.682, 8.515], [9.332, 8.198, 9.604], [9.239, 8.282, 6.869], [10.519, 3.575, 0.671], [8.486, 6.73, 4.8], [10.307, 10.031, 0.857], [6.55, 1.075, 4.008], [1.769, 5.509, 5.404], [4.828, 9.879, 2.878], [7.062, 4.316, 5.037]], "O": [[0.942, 1.626, 9.197], [5.671, 8.271, 0.538], [2.701, 0.55, 4.458], [1.764, 3.877, 3.084], [9.065, 0.623, 2.869], [5.517, 4.712, 8.473], [1.423, 1.704, 1.918], [3.287, 8.036, 5.314], [5.291, 10.272, 6.351], [4.494, 7.248, 2.344], [6.651, 0.709, 1.295], [6.612, 8.109, 6.215], [3.635, 6.661, 10.257], [4.512, 1.979, 2.235], [5.485, 4.371, 2.892], [4.58, 5.689, 4.944], [9.674, 3.472, 7.032], [7.895, 6.099, 7.516], [3.202, 6.138, 7.17], [5.731, 2.605, 10.167], [8.875, 1.995, 5.154], [1.544, 8.822, 2.78], [8.22, 10.149, 5.257], [1.995, 3.66, 7.541], [8.748, 4.73, 9.653], [4.783, 8.389, 8.03], [9.589, 7.985, 2.557], [0.843, 7.478, 0.603], [0.873, 6.212, 2.906], [4.136, 2.352, 8.173], [4.507, 3.05, 5.145], [1.246, 9.448, 9.195], [0.97, 2.224, 5.387]], "Si": [[5.434, 4.324, 4.564], [0.927, 5.01, 3.991], [5.58, 0.829, 2.633], [1.428, 0.565, 5.489], [3.263, 6.427, 5.518], [5.57, 8.558, 2.176], [4.829, 6.835, 0.756], [8.207, 0.901, 4.175], [6.047, 9.211, 7.41], [0.916, 0.232, 8.286], [8.025, 7.246, 6.318], [1.415, 3.317, 1.46], [9.638, 9.756, 6.059], [8.358, 5.079, 4.262], [7.075, 2.052, 0.44], [6.766, 4.847, 1.904], [5.564, 3.031, 8.508], [1.755, 5.247, 7.211], [0.609, 7.66, 2.243], [0.15, 8.855, 10.346], [8.918, 3.572, 0.276], [10.064, 2.998, 5.531], [8.228, 7.314, 3.197], [8.826, 9.164, 8.342]]}}, "run_times": ["melt and quench on the learned potential PET-MAD-S 1.6 (with VASP's single points, to correct its pressure), 6 runs (97 atoms): 4,714 to 6,006 s each on 4 vCPUs (AMD EPYC).", "r²SCAN+rVV10 relaxation in VASP, 6 runs (97 atoms): 210 to 728 s each on 16 vCPUs (AMD EPYC).", "r²SCAN response to a field in VASP, 4 runs (97 atoms): 325 to 1,159 s each on 16 vCPUs (AMD EPYC, Intel Xeon).", "r²SCAN+rVV10 force constants in VASP, 4 runs (97 atoms): 460 to 1,167 s each on 16 vCPUs (AMD EPYC).", "r²SCAN+rVV10 elastic constants in VASP, 6 runs (97 atoms): 640 to 1,155 s each on 16 vCPUs (AMD EPYC, Intel Xeon).", "HSE06 levels in VASP, 4 runs (97 atoms): 117 to 160 s each on 16 vCPUs (AMD EPYC).", "r²SCAN optical spectrum in VASP, 4 runs (97 atoms): 509 to 1,006 s each on 16 vCPUs (AMD EPYC, Intel Xeon)."]}